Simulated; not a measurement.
{"material": "amorphous Zn₀.₉Ti₀.₁O₁.₁ on monolayer MoS₂", "family": "amorphous insulators on monolayer channels", "design": {"channel": "MoS2", "host": "Zn", "guest": "Ti", "share": 0.1, "nitrogen": 0}, "what": "one cell of amorphous Zn₀.₉Ti₀.₁O₁.₁", "formula": "Ti6Zn58O70", "method": "Quenched from the melt with the learned potential PET-MAD, which also gave the vibrations, and relaxed with its cell in r²SCAN (our DFT code). The gap with vibrations is from one snapshot, so its difference from the gap at rest is noisy. A gap is at Γ. It passes over one filled level for every 20 anions, and up to as many empty ones that are spread over fewer than ten atoms. The optical permittivity is from r²SCAN in VASP.", "check_against_measurements": {"summary": "This method failed its check, against 20 barriers for holes by photoemission on MoS₂ and WS₂ of one or more layers. A change of insulator was 1.31 eV off (root mean square), where 0.5 was allowed and predicting no change gives 1.28. The values were 1.0 eV off, and the worst, one each of TiO₂ and ZnO, 2.5 eV. Three changes of channel on silica were 0.95 eV off, against 0.57. Six conduction edges by internal photoemission were from 0.4 eV too low to 1.4 eV too high. These figures are from before hydrogen was tethered to the anions in the melt. The channel's gap, which the barrier for electrons subtracts, is unchecked, as are the density, the permittivity and the bonds.", "properties": {}}, "caveats": ["By our own rule, a cell is partly crystallised if its cations' strongest Bragg peak is over half a perfect crystal's. Glassy ones have 0.15 to 0.4 of it, and some lie between.", "The hybrid's gaps of these glasses can miss those of real films by about 2 eV either way. Silica's is 9.9 eV against a measured 8.9 (Afanas'ev and Stesmans, 2000)."], "quench_ps": 15.9, "partly_crystallised": false, "density_g_cm3": 5.306, "optical_permittivity_zz": 4.362, "gap_ev": {"r2scan": 1.748, "hse06": 2.954, "dielectric_dependent_pbe0": 3.478, "dielectric_dependent_pbe0_with_vibrations": 3.38}, "cations": {"Ti": {"anions_around": 5.167, "median_bond_angstrom": 1.906}, "Zn": {"anions_around": 4.052, "median_bond_angstrom": 1.983}}, "largest_force_left_ev_angstrom": 0.055, "structure_from_learned_potential": {"lattice_angstrom": [[11.789, 0.0, 0.0], [0.0, 11.789, 0.0], [0.0, 0.0, 11.789]], "sites_fractional": [["Ti", 0.5912, 0.8968, 0.0576], ["O", 0.0774, 0.5501, 0.1296], ["O", 0.2979, 0.086, 0.9445], ["Zn", 0.9169, 0.6439, 0.4279], ["O", 0.3571, 0.6046, 0.1087], ["O", 0.4242, 0.323, 0.3412], ["O", 0.9308, 0.6315, 0.5969], ["O", 0.0087, 0.0516, 0.4876], ["Zn", 0.4634, 0.153, 0.9235], ["Zn", 0.9331, 0.9274, 0.4088], ["O", 0.3705, 0.2684, 0.5563], ["O", 0.7701, 0.6472, 0.3352], ["O", 0.1291, 0.1164, 0.1351], ["O", 0.9994, 0.5259, 0.3591], ["Zn", 0.3217, 0.3845, 0.9073], ["O", 0.4965, 0.9429, 0.9404], ["O", 0.6154, 0.1274, 0.8341], ["Ti", 0.3135, 0.3874, 0.4441], ["Zn", 0.3059, 0.7691, 0.7235], ["O", 0.541, 0.3942, 0.71], ["O", 0.7711, 0.4682, 0.7082], ["O", 0.7227, 0.1298, 0.5458], ["Zn", 0.8298, 0.4353, 0.9729], ["Ti", 0.1761, 0.8172, 0.3761], ["Zn", 0.0935, 0.989, 0.6234], ["Zn", 0.0666, 0.4023, 0.8824], ["Zn", 0.6413, 0.4487, 0.6002], ["Zn", 0.9867, 0.6279, 0.0189], ["O", 0.085, 0.7414, 0.9457], ["Zn", 0.218, 0.5371, 0.6077], ["Zn", 0.0247, 0.1664, 0.2503], ["O", 0.834, 0.4151, 0.1435], ["Zn", 0.7387, 0.8058, 0.3864], ["O", 0.828, 0.895, 0.281], ["Zn", 0.3234, 0.7518, 0.1716], ["O", 0.0236, 0.7896, 0.4323], ["Zn", 0.226, 0.4987, 0.0885], ["O", 0.1579, 0.7371, 0.2402], ["O", 0.6311, 0.8991, 0.6622], ["Ti", 0.824, 0.8701, 0.6833], ["Zn", 0.0641, 0.738, 0.594], ["O", 0.1535, 0.1373, 0.7038], ["Zn", 0.6129, 0.4669, 0.841], ["Zn", 0.1542, 0.3043, 0.6577], ["Zn", 0.5257, 0.7555, 0.2891], ["Zn", 0.8509, 0.8056, 0.1435], ["Zn", 0.7421, 0.5579, 0.1838], ["O", 0.368, 0.2378, 0.8126], ["O", 0.6627, 0.4092, 0.4454], ["O", 0.0297, 0.3982, 0.7156], ["Zn", 0.0219, 0.3756, 0.4293], ["Zn", 0.197, 0.2088, 0.0121], ["Zn", 0.424, 0.5248, 0.2372], ["O", 0.4003, 0.0684, 0.2491], ["O", 0.5895, 0.4778, 0.1848], ["O", 0.5851, 0.8502, 0.4153], ["O", 0.8892, 0.3062, 0.495], ["Zn", 0.8951, 0.146, 0.5465], ["O", 0.1971, 0.4916, 0.9226], ["O", 0.3532, 0.8094, 0.3322], ["Zn", 0.7292, 0.1372, 0.7183], ["Zn", 0.0041, 0.0569, 0.0487], ["Zn", 0.8775, 0.3548, 0.6567], ["O", 0.2744, 0.4149, 0.7207], ["O", 0.8011, 0.7462, 0.7751], ["O", 0.8831, 0.198, 0.7097], ["O", 0.826, 0.6584, 0.0753], ["Zn", 0.1657, 0.0731, 0.4219], ["O", 0.8015, 0.9901, 0.7709], ["Zn", 0.4566, 0.6199, 0.9635], ["Zn", 0.8365, 0.9773, 0.9322], ["Zn", 0.7859, 0.0345, 0.1974], ["O", 0.1709, 0.6639, 0.7036], ["Zn", 0.961, 0.5477, 0.734], ["Zn", 0.337, 0.8806, 0.9403], ["O", 0.6256, 0.0002, 0.1643], ["O", 0.6115, 0.6188, 0.9022], ["Ti", 0.2769, 0.0701, 0.7909], ["O", 0.225, 0.9155, 0.797], ["O", 0.5264, 0.7795, 0.131], ["O", 0.9959, 0.87, 0.6866], ["O", 0.1543, 0.9563, 0.3046], ["O", 0.2653, 0.8808, 0.0859], ["O", 0.6967, 0.358, 0.9441], ["O", 0.4929, 0.6148, 0.3601], ["O", 0.0618, 0.3206, 0.2731], ["Zn", 0.2573, 0.0171, 0.1823], ["O", 0.8207, 0.1084, 0.0422], ["Zn", 0.1084, 0.8212, 0.0994], ["Zn", 0.6282, 0.9968, 0.5219], ["Zn", 0.5578, 0.3818, 0.0524], ["Zn", 0.7364, 0.2554, 0.4331], ["O", 0.3498, 0.7232, 0.8791], ["Zn", 0.5371, 0.1406, 0.1951], ["O", 0.4635, 0.4516, 0.9391], ["O", 0.8113, 0.8728, 0.5253], ["O", 0.2748, 0.334, 0.0849], ["Ti", 0.4013, 0.3331, 0.6898], ["Zn", 0.982, 0.4481, 0.2078], ["O", 0.4022, 0.7821, 0.5938], ["Zn", 0.7393, 0.7071, 0.9287], ["O", 0.2366, 0.2086, 0.3772], ["O", 0.9995, 0.013, 0.8906], ["O", 0.2153, 0.9376, 0.5207], ["Zn", 0.0643, 0.8696, 0.845], ["O", 0.5444, 0.2154, 0.0504], ["O", 0.9695, 0.9011, 0.0914], ["O", 0.6398, 0.628, 0.572], ["Zn", 0.446, 0.945, 0.3474], ["Zn", 0.6971, 0.1918, 0.9678], ["O", 0.2695, 0.4715, 0.305], ["O", 0.4041, 0.0248, 0.72], ["Zn", 0.3976, 0.1687, 0.4058], ["O", 0.0632, 0.25, 0.9289], ["O", 0.9413, 0.5209, 0.8979], ["Zn", 0.5566, 0.9762, 0.7847], ["O", 0.7335, 0.8618, 0.9997], ["Zn", 0.3723, 0.6687, 0.4671], ["Zn", 0.565, 0.7696, 0.5875], ["Zn", 0.0033, 0.1564, 0.8104], ["Zn", 0.5742, 0.3687, 0.3109], ["Zn", 0.7962, 0.2691, 0.2004], ["Zn", 0.3697, 0.9489, 0.5741], ["O", 0.206, 0.6733, 0.4653], ["Zn", 0.6441, 0.5737, 0.4144], ["Zn", 0.1999, 0.6445, 0.8744], ["Zn", 0.2285, 0.3055, 0.2398], ["O", 0.6568, 0.2284, 0.2808], ["O", 0.871, 0.1478, 0.2813], ["O", 0.3702, 0.5014, 0.5265], ["O", 0.1632, 0.3949, 0.5146], ["Zn", 0.1467, 0.5854, 0.3156], ["O", 0.4706, 0.0411, 0.4798], ["Zn", 0.773, 0.6292, 0.6634]]}, "structure_after_r2scan": {"lattice_angstrom": [[11.872, -0.072, 0.034], [-0.072, 11.733, -0.01], [0.034, -0.01, 11.682]], "sites_fractional": [["Ti", 0.5902, 0.8961, 0.0621], ["O", 0.0764, 0.5558, 0.1289], ["O", 0.2956, 0.0846, 0.942], ["Zn", 0.9157, 0.636, 0.4288], ["O", 0.3587, 0.6042, 0.1069], ["O", 0.4304, 0.3225, 0.3417], ["O", 0.929, 0.627, 0.5973], ["O", 0.0123, 0.0519, 0.4866], ["Zn", 0.4556, 0.1631, 0.9126], ["Zn", 0.9362, 0.9252, 0.4092], ["O", 0.3653, 0.2646, 0.5552], ["O", 0.773, 0.647, 0.3344], ["O", 0.1349, 0.1157, 0.142], ["O", 0.0019, 0.5234, 0.3582], ["Zn", 0.3158, 0.3887, 0.9027], ["O", 0.499, 0.9386, 0.9424], ["O", 0.6058, 0.1339, 0.8232], ["Ti", 0.3155, 0.3833, 0.4404], ["Zn", 0.2951, 0.7742, 0.7201], ["O", 0.5372, 0.3956, 0.702], ["O", 0.7613, 0.4586, 0.7112], ["O", 0.7296, 0.1283, 0.5393], ["Zn", 0.8236, 0.4446, 0.9617], ["Ti", 0.1832, 0.8151, 0.3844], ["Zn", 0.0933, 0.9909, 0.6254], ["Zn", 0.0591, 0.4026, 0.8883], ["Zn", 0.647, 0.4328, 0.5928], ["Zn", 0.9804, 0.6289, 0.0189], ["O", 0.0835, 0.7412, 0.946], ["Zn", 0.2162, 0.5417, 0.5973], ["Zn", 0.0172, 0.1683, 0.2441], ["O", 0.8344, 0.4164, 0.135], ["Zn", 0.7432, 0.8024, 0.3954], ["O", 0.8236, 0.9007, 0.2861], ["Zn", 0.3351, 0.7527, 0.1749], ["O", 0.0293, 0.7884, 0.4341], ["Zn", 0.2244, 0.5005, 0.0898], ["O", 0.1728, 0.7305, 0.2486], ["O", 0.633, 0.899, 0.6636], ["Ti", 0.8142, 0.8739, 0.6899], ["Zn", 0.0477, 0.7486, 0.5983], ["O", 0.1487, 0.138, 0.7053], ["Zn", 0.6097, 0.4728, 0.8318], ["Zn", 0.153, 0.3065, 0.6586], ["Zn", 0.5333, 0.7528, 0.2933], ["Zn", 0.8465, 0.8088, 0.1483], ["Zn", 0.7409, 0.555, 0.1813], ["O", 0.357, 0.2413, 0.8046], ["O", 0.6768, 0.4049, 0.4371], ["O", 0.0304, 0.398, 0.7178], ["Zn", 0.0262, 0.3718, 0.4262], ["Zn", 0.1958, 0.2085, 0.0114], ["Zn", 0.4274, 0.5233, 0.2349], ["O", 0.3994, 0.0714, 0.2508], ["O", 0.5883, 0.4776, 0.183], ["O", 0.5906, 0.8506, 0.4179], ["O", 0.8957, 0.306, 0.4985], ["Zn", 0.9014, 0.1467, 0.5513], ["O", 0.1919, 0.492, 0.9239], ["O", 0.3645, 0.8104, 0.3355], ["Zn", 0.7275, 0.1381, 0.7125], ["Zn", 0.0382, 0.0204, 0.0583], ["Zn", 0.8797, 0.3596, 0.6619], ["O", 0.2701, 0.4237, 0.7178], ["O", 0.7993, 0.7469, 0.7779], ["O", 0.8826, 0.1985, 0.7146], ["O", 0.8224, 0.6608, 0.0745], ["Zn", 0.1668, 0.0737, 0.4204], ["O", 0.7938, 0.9943, 0.7813], ["Zn", 0.4541, 0.6229, 0.9588], ["Zn", 0.8279, 0.9996, 0.9441], ["Zn", 0.7667, 0.0416, 0.2174], ["O", 0.1516, 0.6602, 0.7046], ["Zn", 0.0014, 0.56, 0.7311], ["Zn", 0.3367, 0.8836, 0.938], ["O", 0.6115, 0.9959, 0.178], ["O", 0.6087, 0.6252, 0.8993], ["Ti", 0.2746, 0.0726, 0.7873], ["O", 0.2173, 0.9167, 0.7947], ["O", 0.5296, 0.7736, 0.1321], ["O", 0.9889, 0.8773, 0.6924], ["O", 0.1627, 0.9505, 0.3081], ["O", 0.2689, 0.8776, 0.0867], ["O", 0.6899, 0.3666, 0.9421], ["O", 0.4982, 0.6102, 0.3616], ["O", 0.0622, 0.3215, 0.2656], ["Zn", 0.2618, 0.0129, 0.1856], ["O", 0.7913, 0.1248, 0.0516], ["Zn", 0.1188, 0.7961, 0.1064], ["Zn", 0.6308, 0.9976, 0.5197], ["Zn", 0.5505, 0.3893, 0.0466], ["Zn", 0.7584, 0.2491, 0.4123], ["O", 0.3456, 0.7254, 0.8741], ["Zn", 0.5306, 0.1457, 0.1875], ["O", 0.4591, 0.4549, 0.9291], ["O", 0.8167, 0.8727, 0.5301], ["O", 0.2753, 0.3352, 0.081], ["Ti", 0.3956, 0.3423, 0.6826], ["Zn", 0.9788, 0.4492, 0.2044], ["O", 0.4037, 0.779, 0.598], ["Zn", 0.7363, 0.7133, 0.9326], ["O", 0.2383, 0.2104, 0.3757], ["O", 0.9912, 0.0115, 0.9047], ["O", 0.217, 0.9344, 0.5255], ["Zn", 0.058, 0.8697, 0.8474], ["O", 0.531, 0.2216, 0.0434], ["O", 0.985, 0.8818, 0.1148], ["O", 0.647, 0.627, 0.5744], ["Zn", 0.4594, 0.9477, 0.3413], ["Zn", 0.6803, 0.2007, 0.9575], ["O", 0.273, 0.4682, 0.3016], ["O", 0.4016, 0.0208, 0.7216], ["Zn", 0.3987, 0.1676, 0.4054], ["O", 0.0621, 0.2499, 0.9334], ["O", 0.9416, 0.5259, 0.8918], ["Zn", 0.5544, 0.9761, 0.7855], ["O", 0.7366, 0.8697, 0.0113], ["Zn", 0.3802, 0.6659, 0.4675], ["Zn", 0.5665, 0.7641, 0.5935], ["Zn", 0.9987, 0.1553, 0.8176], ["Zn", 0.5814, 0.3638, 0.3083], ["Zn", 0.7934, 0.26, 0.1655], ["Zn", 0.3738, 0.9464, 0.5711], ["O", 0.2148, 0.6674, 0.4694], ["Zn", 0.6482, 0.5706, 0.4174], ["Zn", 0.1991, 0.6455, 0.8781], ["Zn", 0.2267, 0.3021, 0.2357], ["O", 0.6595, 0.2248, 0.2665], ["O", 0.8661, 0.1573, 0.2841], ["O", 0.374, 0.4943, 0.528], ["O", 0.1652, 0.3942, 0.5118], ["Zn", 0.1504, 0.5797, 0.3184], ["O", 0.4744, 0.0415, 0.4794], ["Zn", 0.7784, 0.6189, 0.6729]]}, "run_times": ["r²SCAN and HSE06 on the channel in our DFT code, 2 runs (3 to 12 atoms): 8 to 30 s each on 16 vCPUs (AMD EPYC, Intel Xeon).", "melt, quench and vibrations of the glass with PET-MAD, 6 runs (134 atoms): 3,195 to 3,720 s each on 4 vCPUs (AMD EPYC).", "r²SCAN relaxation of the glass in our DFT code, 6 runs (134 atoms): 201 to 1,244 s each on 16 vCPUs (AMD EPYC).", "levels of the glass in our DFT code, once with HSE06 and twice with dielectric-dependent PBE0, 6 runs (134 atoms): 561 to 861 s each on 16 vCPUs (AMD EPYC).", "melt and quench of the film with PET-MAD, 16 runs (159 atoms): 2,853 to 3,255 s each on 4 vCPUs (AMD EPYC).", "relaxation of the sheet on the film with PET-MAD and D3, 16 runs (195 atoms): 641 to 997 s each on 4 vCPUs (AMD EPYC).", "r²SCAN+rVV10 relaxation of the stack in our DFT code, 16 runs (195 atoms): 71 to 270 s each on 16 vCPUs (AMD EPYC, Intel Xeon)."]}